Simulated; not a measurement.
{"formula": "Ba3Ir2NbO9", "space_group": "P6_3/mmc", "property": "band gap and magnetic moments under pressure", "method": {"name": "r²SCAN, from cells of slightly less and more volume with the shape and atoms relaxed, at 0 K", "program": "dft", "known_error": "In our tests of r²SCAN on nine mostly stiff crystals without moments, the gap's dE/d ln V was on average 1.0 eV from the measured one and its dE/dP 7 meV per GPa, though a soft crystal's error per GPa can be many times that, and those tests say nothing of a magnet's slopes."}, "notes": ["The remaining notes are on the crystal's structure and ground state.", "The ground state's band edges weren't searched for again with spin–orbit coupling, so its gap with that may be too wide. The ground state's two gaps alone don't show whether spin–orbit coupling has inverted the bands.", "With spin–orbit coupling a gap in r²SCAN is usually too narrow, unless the bands are inverted, so it needn't be nearer the real one than the gap without.", "r²SCAN can choose the wrong magnetic order, or give one to a crystal that really has none."], "caution": "Some of these results are doubtful; see the notes after them.", "structure": {"cell": {"a": 5.756, "c": 14.358}, "sites": [["Ba", "2b", 0, 0, 0.25], ["Ba", "4f", "1/3", "2/3", 0.0958], ["Ir", "4f", "1/3", "2/3", 0.659], ["Nb", "2a", 0, 0, 0], ["O", "6h", 0.5101, 0.0202, 0.25], ["O", "12k", 0.1638, 0.3276, 0.579]], "relaxed_in": "r²SCAN", "starting_structure": "a guess, made by putting other elements into another crystal's structure, and relaxing or resizing it with learned potentials"}, "values": {"gap_slope_with_pressure_meV_per_GPa": 10.8, "gap_slope_with_log_volume_eV": -1.67, "least_direct_gap_slope_with_log_volume_eV": -1.76, "log_moment_slope_with_log_volume": 0.25, "hydrostatic_bulk_modulus_GPa": 154}, "ground_state": {"method": "r²SCAN", "program": "dft", "energy_above_hull_meV_per_atom": 5, "band_gap_eV": 0.19, "band_gap_with_spin_orbit_eV": 0.07, "magnetic_order": "antiferromagnetic"}, "notes_on_the_results": {"notes": ["With 1% less and more volume (steps of 0.01 in ln V), and the shape and atoms relaxed, in the same magnetic order, the pressure changes by +1.58 and −1.51 GPa, which is a bulk modulus of 154 GPa. Each 1% of volume changes a by 0.36% and c by 0.29%.", "The r²SCAN gap changes by +17 meV when squeezed and by −17 meV when stretched, so dE/d ln V is −1.67 eV and dE/dP is 10.8 meV per GPa.", "The least direct gap changes by +18 meV when squeezed and by −18 meV when stretched, so its dE/d ln V is −1.76 eV and its dE/dP is 11.4 meV per GPa.", "The integral of the spin density's size, which is 0.07 μB per atom, changes by −0.26% when squeezed and by +0.25% when stretched, so d ln m/d ln V is 0.25.", "Spin–orbit coupling more than halves the gap in r²SCAN, so these values, which leave it out, may be far off.", "The remaining notes are on the crystal's structure and ground state.", "The crystal's relaxation began in space group C2/c with 30 atoms in the primitive cell, and ended within 0.03 Å of the higher symmetry of space group P6_3/mmc.", "In r²SCAN, a gap as narrow as this crystal's is often half the real one, or less.", "Spin–orbit coupling takes the ground state's largest spin moment from 0.28 to 0.17 μB."]}, "run_times": {"this_property": ["r²SCAN relaxation in a fixed cell, 6 runs (60 atoms, 48 k-points, spin-polarised): from 42 s (1 step) to 89 s (5 steps) on 16 vCPUs (AMD EPYC), summing to 6.5 min.", "r²SCAN single point with band energies, 3 runs (60 atoms, 48 k-points, bands at 68 k-points, spin-polarised): 89 s to 2.6 min each on 16 vCPUs (AMD EPYC), summing to 6.3 min.", "Together these used 3.4 vCPU-hours."]}}